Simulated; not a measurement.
{"formula": "Zr6CoGe2", "space_group": "P-62m", "property": "optical response and colour of a metal", "method": {"name": "r²SCAN", "program": "dft", "known_error": "In our tests on 21 metals, its reflectance near 633 nm missed the measured one by 4 percentage points in the median, but by 19 to 28 in copper, TiN and AuAl₂, and in an earlier test by 38 in VN."}, "notes": ["The spectrum is that of independent particles, without local fields or spin–orbit coupling. The free electrons' damping isn't calculated, but taken as 0.1 eV. The transitions between bands are smeared by 0.1 eV, and their lifetimes, which would smooth peaks and dips, are left out.", "A reflectance is a flat surface's at normal incidence, and the colour is that of its mirror reflection in daylight. They and ε are means over polarisations. The film is free-standing and has that mean ε, and the sunlight is AM1.5G. The sphere is far smaller than the wavelength, and a value for a range is a mean over photon energy. The dip is the lowest clear local minimum from 390 to 750 nm, and its place is only rough.", "These are the figures of the magnetic order that is given, and can change much with that order. The plasma energy and colour can be far off if the moments are false.", "The lowest plasmon is taken as the first energy at which ε₁ rises through zero with an ε₂ under 2, or under 5 if that zero is sharp. The strongest peak of energy loss can lie far higher. Over 8 eV ε₁ often grazes zero, so the plasmon can be many eV wide, and another zero could have counted. Its energy hasn't been tested against measurement.", "The remaining notes are on the crystal's structure and ground state.", "r²SCAN puts the magnetic metals Cr, Fe and Co too low in energy beside many of their compounds, so one that has been made can seem unstable, most of all where that element is among its competing phases."], "caution": "The crystal's structure or ground state is in some doubt; see the notes after the results.", "values": {"unscreened_plasma_energy_of_free_electrons_eV": 3.2, "least_unscreened_plasma_energy_over_polarisations_eV": 2.46, "polarisation_of_plasmon_and_onset": "along c", "lowest_plasmon_eV": 17.27, "interband_onset_eV": null, "reflectance_percent": {"450 nm": 49, "550 nm": 53, "633 nm": 53, "650 nm": 55}, "permittivity_at_633_nm": {"ε1": -0.9, "ε2": 18}, "dip_in_reflectance": {"wavelength_nm": 410, "reflectance_percent": 44}, "interband_ε2": {"0.5 eV": 75, "0.75 eV": 46, "1 eV": 32, "1.25 eV": 31, "1.5 eV": 27, "2 eV": 17, "3 eV": 12, "5 eV": 11}, "plasmonic_quality_−ε1/ε2_at_633_nm": 0.05, "colour_CIELAB": {"L*": 78, "a*": -2, "b*": 3, "C*": 4}, "sunlight_absorbed_by_an_opaque_piece_percent": 42, "daylight_through_a_10_nm_film_percent": 24, "width_of_hyperbolic_range_eV": 0.0, "absorption_of_a_small_sphere_in_water_um2_per_um3": {"400 to 700 nm": 16, "700 to 1350 nm": 5.0}, "mean_interband_ε2_from_800_to_2500_nm": 39}, "structure": {"cell": {"a": 7.562, "c": 3.558}, "sites": [["Zr", "3f", 0.4113, 0, 0], ["Zr", "3g", 0.753, 0, 0.5], ["Co", "1a", 0, 0, 0], ["Ge", "2d", "1/3", "2/3", 0.5]], "relaxed_in": "r²SCAN", "starting_structure": "a calculated one from the Alexandria database"}, "ground_state": {"method": "r²SCAN", "program": "dft", "energy_above_hull_meV_per_atom": 47, "magnetic_order": "ferromagnetic"}, "notes_on_the_results": {"notes": ["The free electrons' plasma energy is 3.20 eV (2.5 across c and 4.3 along c). The plasmon is given for light polarised along c, where the crystal conducts best. That polarisation's ε₁ first rises through zero at 2.76 eV, but with an ε₂ of 11 that is too damped to count as a plasmon. The lowest zero that is sharp, or has little loss, is the plasmon at 17.27 eV.", "For light polarised along c, the ε₂ of the transitions between bands is already over 1 at 0.3 eV, the lowest energy that is looked at, so no onset is given. A clear window, in which it stays under 1 just above the plasmon, is looked for only where the plasmon lies under 5 eV.", "At 633 nm, by axis, ε is 2.4 + 17i across c and −7.5 + 18i along c. Depending on the polarisation, it reflects 49% across c and 62% along c, a contrast of 12 points by the unrounded values.", "The absorption of a small sphere of it in water has no strong, clear peak between 0.5 and 5 eV, but rises to 48 μm² per μm³ by 5 eV. The sphere's plasmon needs ε₁ near −3.5 and a small ε₂.", "From 1.81 eV to 2.55 eV, ε₁ is negative for one polarisation and positive for another, and that is the widest of several such stretches. But to count as hyperbolic it has to be larger in size than ε₂ in both, and no such range is 0.05 eV wide. Within that stretch it comes nearest at 2.08 eV, where ε is 4.8 + 18i across c and −4.7 + 17i along c.", "The remaining notes are on the crystal's structure and ground state.", "DFT often gives a metal weak moments that the real one lacks, so this one's may not be real."]}, "run_times": {"this_property": ["r²SCAN single point with independent-particle optics (9 atoms, 686 k-points, 149 bands, k·p interpolation between the k-points, spin-polarised): 5.7 min on 4 vCPUs (AMD EPYC)."]}}